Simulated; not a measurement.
{"series": "on α-cristobalite SiO₂(101) with 4.9 single silanols per nm²: first NiL₂ binds at O–H and loses L as HL; and in this step H₂S replaces the grafted group's L with SH, releasing HL", "what_changes": "the ligand L", "about": "These values are gathered from the members' own records, and the series may have further members that aren't given here. A pair of members is compared in the methods that have both. The methods disagree on it if two put it in opposite orders, each by more than any stated margin, and it's otherwise too close to tell if one is within that margin. Signs are counted likewise. A percentage is null where the mean size is within the margin. Agreement between methods doesn't show that they're right.", "quantities": [{"quantity": "the barrier from the lowest earlier minimum on the surface to the saddle, in eV", "methods_and_checks": ["Plane-wave PAW DFT on slabs in the DFT code, with no zero-point terms. A learned potential proposed the structures, r²SCAN+rVV10 converged them, and any other method is a single point on those. This sort of step missed our check against measurements. Against 4 measured apparent activation energies, of silanes with silica's OH and of water with Al–CH₃, with zero-point terms added, r²SCAN+rVV10 was off by 0.27 eV on average (31% of their mean size), and too low in 2. On the same structures the error was 0.26 eV (30%) in HSE06-D3(BJ), 0.28 eV (33%) in rev-vdW-DF2, 0.48 eV (56%) in RPBE. Of 5 differences over 0.3 eV between those cases, r²SCAN+rVV10 had the right sign in 3, and was off by 0.45 eV (55%) on average. One reference was measured in supercritical CO₂, and one is our slope through two measured rates. No barrier of a metal precursor, or on a nitride, was checked. As a rough test of energies, one molecule's ligand exchanges in r²SCAN+rVV10 released this share of a whole cycle's measured heat, which includes the film's condensation: 72% for Al₂O₃. RPBE has no dispersion term, so can put a state that dispersion binds, as it does a large adsorbed molecule, far too high. The methods' agreement is therefore also counted without it."], "members": [{"member": "Cp", "note": "Its own record lists a doubt.", "r²SCAN+rVV10": 0.9, "HSE06-D3(BJ)": 1.38, "rev-vdW-DF2": 0.84, "RPBE": 0.81, "ωB97M-V": 1.48}, {"member": "acac", "r²SCAN+rVV10": 0.43, "HSE06-D3(BJ)": 0.4, "rev-vdW-DF2": 0.24, "RPBE": 0.18, "ωB97M-V": 0.67}, {"member": "iPr-amd", "note": "Its value was withheld."}], "agreement": {"margin": 0.03, "all methods but RPBE": {"on_each_member's_sign": {"agree": 2, "disagree": 0}, "on_each_pair's_order": {"agree": 1, "disagree": 0}}, "all methods": {"on_each_member's_sign": {"agree": 2, "disagree": 0}, "on_each_pair's_order": {"agree": 1, "disagree": 0}}, "HSE06-D3(BJ) against r²SCAN+rVV10": {"on_each_member's_sign": {"agree": 2, "disagree": 0}, "on_each_pair's_order": {"agree": 1, "disagree": 0}, "mean_difference": 0.225, "mean_absolute_difference_as_percent_of_the_mean_size": 38.3, "mean_absolute_difference_in_changes_between_members_as_percent_of_their_mean_size": 108.5}, "rev-vdW-DF2 against r²SCAN+rVV10": {"on_each_member's_sign": {"agree": 2, "disagree": 0}, "on_each_pair's_order": {"agree": 1, "disagree": 0}, "mean_difference": -0.125, "mean_absolute_difference_as_percent_of_the_mean_size": 18.8, "mean_absolute_difference_in_changes_between_members_as_percent_of_their_mean_size": 27.7}, "ωB97M-V against r²SCAN+rVV10": {"on_each_member's_sign": {"agree": 2, "disagree": 0}, "on_each_pair's_order": {"agree": 1, "disagree": 0}, "mean_difference": 0.41, "mean_absolute_difference_as_percent_of_the_mean_size": 61.7, "mean_absolute_difference_in_changes_between_members_as_percent_of_their_mean_size": 72.3}, "RPBE against r²SCAN+rVV10": {"on_each_member's_sign": {"agree": 2, "disagree": 0}, "on_each_pair's_order": {"agree": 1, "disagree": 0}, "mean_difference": -0.17, "mean_absolute_difference_as_percent_of_the_mean_size": 25.6, "mean_absolute_difference_in_changes_between_members_as_percent_of_their_mean_size": 34.0}}}, {"quantity": "the largest rise on the whole way from the reactants to the products, any desorption included, in eV", "methods_and_checks": ["Plane-wave PAW DFT on slabs in the DFT code, with no zero-point terms. A learned potential proposed the structures, r²SCAN+rVV10 converged them, and any other method is a single point on those. This sort of step missed our check against measurements. Against 4 measured apparent activation energies, of silanes with silica's OH and of water with Al–CH₃, with zero-point terms added, r²SCAN+rVV10 was off by 0.27 eV on average (31% of their mean size), and too low in 2. On the same structures the error was 0.26 eV (30%) in HSE06-D3(BJ), 0.28 eV (33%) in rev-vdW-DF2, 0.48 eV (56%) in RPBE. Of 5 differences over 0.3 eV between those cases, r²SCAN+rVV10 had the right sign in 3, and was off by 0.45 eV (55%) on average. One reference was measured in supercritical CO₂, and one is our slope through two measured rates. No barrier of a metal precursor, or on a nitride, was checked. As a rough test of energies, one molecule's ligand exchanges in r²SCAN+rVV10 released this share of a whole cycle's measured heat, which includes the film's condensation: 72% for Al₂O₃. RPBE has no dispersion term, so can put a state that dispersion binds, as it does a large adsorbed molecule, far too high. The methods' agreement is therefore also counted without it."], "members": [{"member": "Cp", "note": "Its own record lists a doubt.", "r²SCAN+rVV10": 1.26, "HSE06-D3(BJ)": 1.38, "rev-vdW-DF2": 1.68, "RPBE": 0.83, "ωB97M-V": 1.48}, {"member": "acac", "r²SCAN+rVV10": 1.42, "HSE06-D3(BJ)": 1.33, "rev-vdW-DF2": 0.96, "RPBE": 0.27, "ωB97M-V": 1.52}, {"member": "iPr-amd", "note": "Its value was withheld."}], "agreement": {"margin": 0.03, "all methods but RPBE": {"on_each_member's_sign": {"agree": 2, "disagree": 0}, "on_each_pair's_order": {"agree": 0, "disagree": 1}}, "all methods": {"on_each_member's_sign": {"agree": 2, "disagree": 0}, "on_each_pair's_order": {"agree": 0, "disagree": 1}}, "HSE06-D3(BJ) against r²SCAN+rVV10": {"on_each_member's_sign": {"agree": 2, "disagree": 0}, "on_each_pair's_order": {"agree": 0, "disagree": 1}, "mean_difference": 0.015, "mean_absolute_difference_as_percent_of_the_mean_size": 7.8, "mean_absolute_difference_in_changes_between_members_as_percent_of_their_mean_size": 131.2}, "rev-vdW-DF2 against r²SCAN+rVV10": {"on_each_member's_sign": {"agree": 2, "disagree": 0}, "on_each_pair's_order": {"agree": 0, "disagree": 1}, "mean_difference": -0.02, "mean_absolute_difference_as_percent_of_the_mean_size": 32.8, "mean_absolute_difference_in_changes_between_members_as_percent_of_their_mean_size": 550.0}, "ωB97M-V against r²SCAN+rVV10": {"on_each_member's_sign": {"agree": 2, "disagree": 0}, "on_each_pair's_order": {"agree": 1, "disagree": 0}, "mean_difference": 0.16, "mean_absolute_difference_as_percent_of_the_mean_size": 11.9, "mean_absolute_difference_in_changes_between_members_as_percent_of_their_mean_size": 75.0}, "RPBE against r²SCAN+rVV10": {"on_each_member's_sign": {"agree": 2, "disagree": 0}, "on_each_pair's_order": {"agree": 0, "disagree": 1}, "mean_difference": -0.79, "mean_absolute_difference_as_percent_of_the_mean_size": 59.0, "mean_absolute_difference_in_changes_between_members_as_percent_of_their_mean_size": 450.0}}}, {"quantity": "the saddle's energy from the gas, in eV", "methods_and_checks": ["Plane-wave PAW DFT on slabs in the DFT code, with no zero-point terms. A learned potential proposed the structures, r²SCAN+rVV10 converged them, and any other method is a single point on those. This sort of step missed our check against measurements. Against 4 measured apparent activation energies, of silanes with silica's OH and of water with Al–CH₃, with zero-point terms added, r²SCAN+rVV10 was off by 0.27 eV on average (31% of their mean size), and too low in 2. On the same structures the error was 0.26 eV (30%) in HSE06-D3(BJ), 0.28 eV (33%) in rev-vdW-DF2, 0.48 eV (56%) in RPBE. Of 5 differences over 0.3 eV between those cases, r²SCAN+rVV10 had the right sign in 3, and was off by 0.45 eV (55%) on average. One reference was measured in supercritical CO₂, and one is our slope through two measured rates. No barrier of a metal precursor, or on a nitride, was checked. As a rough test of energies, one molecule's ligand exchanges in r²SCAN+rVV10 released this share of a whole cycle's measured heat, which includes the film's condensation: 72% for Al₂O₃. RPBE has no dispersion term, so can put a state that dispersion binds, as it does a large adsorbed molecule, far too high. The methods' agreement is therefore also counted without it."], "members": [{"member": "Cp", "note": "Its own record lists a doubt.", "r²SCAN+rVV10": 0.32, "HSE06-D3(BJ)": 0.98, "rev-vdW-DF2": 0.11, "RPBE": 0.75, "ωB97M-V": 1.14}, {"member": "acac", "r²SCAN+rVV10": -0.15, "HSE06-D3(BJ)": -0.13, "rev-vdW-DF2": -0.2, "RPBE": 0.27, "ωB97M-V": 0.14}, {"member": "iPr-amd", "note": "Its value was withheld."}], "agreement": {"margin": 0.03, "all methods but RPBE": {"on_each_member's_sign": {"agree": 1, "disagree": 1}, "on_each_pair's_order": {"agree": 1, "disagree": 0}}, "all methods": {"on_each_member's_sign": {"agree": 1, "disagree": 1}, "on_each_pair's_order": {"agree": 1, "disagree": 0}}, "HSE06-D3(BJ) against r²SCAN+rVV10": {"on_each_member's_sign": {"agree": 2, "disagree": 0}, "on_each_pair's_order": {"agree": 1, "disagree": 0}, "mean_difference": 0.34, "mean_absolute_difference_as_percent_of_the_mean_size": 144.7, "mean_absolute_difference_in_changes_between_members_as_percent_of_their_mean_size": 136.2}, "rev-vdW-DF2 against r²SCAN+rVV10": {"on_each_member's_sign": {"agree": 2, "disagree": 0}, "on_each_pair's_order": {"agree": 1, "disagree": 0}, "mean_difference": -0.13, "mean_absolute_difference_as_percent_of_the_mean_size": 55.3, "mean_absolute_difference_in_changes_between_members_as_percent_of_their_mean_size": 34.0}, "ωB97M-V against r²SCAN+rVV10": {"on_each_member's_sign": {"agree": 1, "disagree": 1}, "on_each_pair's_order": {"agree": 1, "disagree": 0}, "mean_difference": 0.555, "mean_absolute_difference_as_percent_of_the_mean_size": 236.2, "mean_absolute_difference_in_changes_between_members_as_percent_of_their_mean_size": 112.8}, "RPBE against r²SCAN+rVV10": {"on_each_member's_sign": {"agree": 1, "disagree": 1}, "on_each_pair's_order": {"agree": 1, "disagree": 0}, "mean_difference": 0.425, "mean_absolute_difference_as_percent_of_the_mean_size": 180.9, "mean_absolute_difference_in_changes_between_members_as_percent_of_their_mean_size": 2.1}}}, {"quantity": "the adsorption energy, in eV"}, {"quantity": "the reaction energy, in eV", "methods_and_checks": ["Plane-wave PAW DFT on slabs in the DFT code, with no zero-point terms. A learned potential proposed the structures, r²SCAN+rVV10 converged them, and any other method is a single point on those. This sort of step missed our check against measurements. Against 4 measured apparent activation energies, of silanes with silica's OH and of water with Al–CH₃, with zero-point terms added, r²SCAN+rVV10 was off by 0.27 eV on average (31% of their mean size), and too low in 2. On the same structures the error was 0.26 eV (30%) in HSE06-D3(BJ), 0.28 eV (33%) in rev-vdW-DF2, 0.48 eV (56%) in RPBE. Of 5 differences over 0.3 eV between those cases, r²SCAN+rVV10 had the right sign in 3, and was off by 0.45 eV (55%) on average. One reference was measured in supercritical CO₂, and one is our slope through two measured rates. No barrier of a metal precursor, or on a nitride, was checked. As a rough test of energies, one molecule's ligand exchanges in r²SCAN+rVV10 released this share of a whole cycle's measured heat, which includes the film's condensation: 72% for Al₂O₃. RPBE has no dispersion term, so can put a state that dispersion binds, as it does a large adsorbed molecule, far too high. The methods' agreement is therefore also counted without it."], "members": [{"member": "Cp", "note": "Its own record lists a doubt.", "r²SCAN+rVV10": 0.39, "HSE06-D3(BJ)": 0.27, "rev-vdW-DF2": 0.59, "RPBE": 0.31, "ωB97M-V": 0.34}, {"member": "acac", "r²SCAN+rVV10": 0.76, "HSE06-D3(BJ)": 0.7, "rev-vdW-DF2": 0.44, "RPBE": 0.04, "ωB97M-V": 0.89}, {"member": "iPr-amd", "note": "Its own record lists a doubt. ", "r²SCAN+rVV10": 0.27, "HSE06-D3(BJ)": 0.27, "rev-vdW-DF2": 0.02, "RPBE": -0.64, "ωB97M-V": 0.35}], "agreement": {"margin": 0.03, "all methods but RPBE": {"on_each_member's_sign": {"agree": 2, "disagree": 0, "too_close_to_tell": 1}, "on_each_pair's_order": {"agree": 1, "disagree": 1, "too_close_to_tell": 1}}, "all methods": {"on_each_member's_sign": {"agree": 2, "disagree": 1}, "on_each_pair's_order": {"agree": 1, "disagree": 1, "too_close_to_tell": 1}}, "HSE06-D3(BJ) against r²SCAN+rVV10": {"on_each_member's_sign": {"agree": 3, "disagree": 0}, "on_each_pair's_order": {"agree": 2, "disagree": 0, "too_close_to_tell": 1}, "mean_difference": -0.06, "mean_absolute_difference_as_percent_of_the_mean_size": 12.7, "mean_absolute_difference_in_changes_between_members_as_percent_of_their_mean_size": 24.5}, "rev-vdW-DF2 against r²SCAN+rVV10": {"on_each_member's_sign": {"agree": 2, "disagree": 0, "too_close_to_tell": 1}, "on_each_pair's_order": {"agree": 2, "disagree": 1}, "mean_difference": -0.123, "mean_absolute_difference_as_percent_of_the_mean_size": 54.2, "mean_absolute_difference_in_changes_between_members_as_percent_of_their_mean_size": 106.1}, "ωB97M-V against r²SCAN+rVV10": {"on_each_member's_sign": {"agree": 3, "disagree": 0}, "on_each_pair's_order": {"agree": 2, "disagree": 0, "too_close_to_tell": 1}, "mean_difference": 0.0533, "mean_absolute_difference_as_percent_of_the_mean_size": 18.3, "mean_absolute_difference_in_changes_between_members_as_percent_of_their_mean_size": 36.7}, "RPBE against r²SCAN+rVV10": {"on_each_member's_sign": {"agree": 2, "disagree": 1}, "on_each_pair's_order": {"agree": 2, "disagree": 1}, "mean_difference": -0.57, "mean_absolute_difference_as_percent_of_the_mean_size": 120.4, "mean_absolute_difference_in_changes_between_members_as_percent_of_their_mean_size": 169.4}}}]}